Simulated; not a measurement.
{"formula": "Na2Ge3P3", "space_group": "C2/m", "property": "point defect", "of": {"defect": "S on P's site", "site": ["P", "4i", 0.2522, 0, 0.804]}, "method": {"name": "DD-RSH-CAM supercell at one k-point, with the atoms held where r²SCAN left them after a search in PBEsol, and corrected for its size", "program": "VASP 6.6.1, with our DFT code for the band gap and the permittivities, our DFT code for the step to the valence-band top, and pydefect 0.10.1 for the correction", "known_error": "Seventeen donors' levels were 0.19 eV from measured ones on average, but the six deeper than 0.1 eV were 0.4 off and the worst 1.7. Any check of this hybrid's levels against measurement, here or in the notes, used r²SCAN's step from the supercell's highest filled level to the valence-band top. None was repeated with the hybrid's own step, which is used here. That step is calculated in our DFT code, and is taken to be the same in VASP."}, "notes": ["Charges from +1 to −1 were calculated, in a supercell of 48 atoms whose images lie 10.3 Å apart. There, at one mean-value k-point, away from Γ, VASP relaxed twelve defect structures with PBEsol, and then, with r²SCAN, the best at each charge that the defect held. A relaxation stops, often at its first step in the second functional, once it is predicted to gain under 4 meV more in the first or 8 meV in the second, and that gain is counted. One that runs out of steps may have up to 50 meV left. The size correction (after Kumagai and Oba) uses a static permittivity of 11.3 to 13.0 by axis. Of three sites it is on the one that is lowest at a charge of +1, by 0.39 and 0.62 eV in PBEsol. Its other charges were started only there, and on another site its levels may differ.", "Only the nearest neighbours are listed, so longer bonds may be left out.", "The remaining notes are on the crystal's structure and ground state.", "The gap in r²SCAN is typically 20 to 30% too narrow, by our tests."], "caution": "Some of these results are doubtful; see the notes after them.", "structure": {"cell": {"a": 17.614, "b": 3.615, "c": 11.374, "beta": 93.06}, "sites": [["Na", "4i", 0.1531, 0, 0.0345], ["Na", "4i", 0.1674, 0, 0.3608], ["Ge", "4i", 0.01, 0, 0.207], ["Ge", "4i", 0.0433, 0, 0.5885], ["Ge", "4i", 0.3273, 0, 0.2376], ["P", "4i", 0.2522, 0, 0.804], ["P", "4i", 0.373, 0, 0.4373], ["P", "4i", 0.4356, 0, 0.1288]], "relaxed_in": "r²SCAN", "starting_structure": "a calculated one from the Open Quantum Materials Database"}, "values": {"host_band_gap_eV": 1.91, "stable_charges": [1, 0], "further_charges_may_be_stable": true, "transition_levels": [{"charges": "+1/0", "above_valence_band_eV": null, "below_conduction_band_eV": null}]}, "ground_state": {"method": "r²SCAN", "program": "our DFT code", "energy_above_hull_meV_per_atom": 0, "magnetic_order": "none"}, "notes_on_the_results": {"notes": ["VASP then ran DD-RSH-CAM on two of the defect's structures and on the perfect cell, with the atoms held. Those are the states that were stable in r²SCAN or might become so, and the hybrid hasn't tested any other charge. The valence-band top is the perfect cell's highest level, moved by DD-RSH-CAM's own step from its k-point to the true top, and the gap of 1.9 eV is DD-RSH-CAM's by our DFT code. The step from the perfect cell's highest filled level to the valence-band top is 0.51 eV, by two DD-RSH-CAM runs in our DFT code on r²SCAN's structures: the perfect supercell at its one k-point, and the crystal's own cell on a k-mesh. Having only one k-point shifts that level, usually downwards through the exact exchange, and counting the step from it cancels that error. DD-RSH-CAM's share of exact exchange falls from 100% at short range to 13% at long range, which is the inverse of the crystal's electronic permittivity, and is half way between at 0.4 Å.", "As the Fermi level rises through the gap, the defect's charge goes from +1 to 0. (+1/0) isn't settled: at a charge of 0, the study in r²SCAN, with self-interaction taken out, traps its electron, and the hybrid binds it less than that study does, and by under 0.6 eV if at all, on a structure from that study. It isn't known whether the defect can turn negative.", "Counting from the valence-band top, the study from r²SCAN's energies, in HSE06's gap of 1.7 eV, has (+1/0) at 1.36 eV. That puts (+1/0) 0.36 eV below HSE06's conduction-band bottom. That study's energy at a charge of 0 isn't plain r²SCAN's, whose self-interaction tends to spread a carrier. The trapped electron's energy is taken from its orbital, as calculated in the same structure without that carrier. Not all of that study's levels are settled.", "At a charge of +1, it has 2 Ge at 2.36 Å, where P had 2 Ge at 2.32 Å.", "With self-interaction taken out, the study in r²SCAN traps an electron 0.36 eV from the conduction-band bottom, at a charge of 0. Methods can differ by half an eV or more on such a carrier, even on one structure.", "At a charge of −1 the extra electrons spread widely from each of the search's usual starting structures that settled in PBEsol, whose conduction band lies too low. So three distorted starting structures were relaxed again at a k-point where that band lies 0.10 eV higher. The lowest structure that kept those electrons localised wasn't the best at that charge back at the usual k-point. A DX centre isn't ruled out.", "These further numbers aren't settled. A state at a charge of 0 isn't counted, since a carrier is bound less than in r²SCAN with its self-interaction taken out. If it is counted, then by DD-RSH-CAM's own states, at +1 and 0, (+1/0) lies 0.18 eV below the conduction-band bottom.", "No starting structure put a second electron into the first one's distortion, so a state with two may lie lower than any here, which would deepen its level or add one."]}, "run_times": {"this_property": ["Our DFT code, r²SCAN DFPT permittivity and Born charges with their ground state (16 atoms, 60 k-points, further k-points of its own for the field's response): 72 s on 16 vCPUs (AMD EPYC).", "Our DFT code, RPA@r²SCAN dielectric matrix at one q-point with its ground state (16 atoms, 3 k-points, 1,509 empty bands, 150 eV screening cutoff): 34 s on 16 vCPUs (AMD EPYC).", "Our DFT code, DD-RSH-CAM single point (16 atoms, 60 k-points): 2.8 min on 32 vCPUs (Intel Xeon).", "Our DFT code, DD-RSH-CAM's screened stand-in single point with band energies (16 atoms, 60 k-points, bands at 6 k-points): 4.4 min on 32 vCPUs (Intel Xeon).", "Our DFT code, r²SCAN single point (16 atoms, 48 k-points): 19 s on 4 vCPUs (Intel Xeon).", "Our DFT code, HSE06 single point with band energies (16 atoms, 60 k-points, bands at 6 k-points): 2.5 min on 32 vCPUs (Intel Xeon).", "Our DFT code, r²SCAN single point with band energies (16 atoms, 60 k-points, bands at 4 k-points): 24 s on 4 vCPUs (Intel Xeon).", "Our DFT code, r²SCAN DFPT Γ-point phonons, permittivity and Born charges with their ground state (16 atoms, 60 k-points, further k-points of its own for the field's response): 80 s on 16 vCPUs (AMD EPYC).", "pydefect, finite-size charge corrections, 19 runs: 2 to 3 s each on 4 vCPUs, summing to 44 s.", "Our DFT code, DD-RSH-CAM single point of the perfect supercell for the step to the valence-band top (48 atoms, 1 k-point): 14 s on 16 vCPUs (Intel Xeon).", "Our DFT code, DD-RSH-CAM single point with band edges for the step to the valence-band top (16 atoms, 63 k-points): 53 s on 16 vCPUs (Intel Xeon).", "Its runs, timed or not, include those on the perfect crystal, and the semilocal search for the defect's structures."]}}